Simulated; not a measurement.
{"formula": "Cs3K3Te2Se4", "space_group": "P-62m", "property": "orbital make-up of the electronic states", "method": {"name": "r²SCAN+rVV10, with Löwdin's projections of the states", "program": "our DFT code", "known_error": "In our tests on 61 crystals, our DFT code and VASP agreed within 0.05 eV on a centre and 1 point on a share nine times in ten, but another choice of orbitals often changes a share by 10 to 60% of itself, and typically moves a centre by 0.1 eV, or by 0.3 for an early metal's d and 0.7 for a metal's p."}, "notes": ["Our DFT code projects the states on free atoms' orbitals, made orthogonal by Löwdin's method, and our own script averages over energy, so counts and shares are approximate.", "A shell's centre is the mean energy of the middle 80% of its filled states, over all its element's atoms, and its marks are the means around their 10% and 90% points. Its count includes its share of the bonds, so a formally empty shell has one too.", "Energies are from the valence-band top, and states are counted down to −17 eV. A shell may have gaps between its marks, so its centre is a mean and needn't be a level. Weight in a distant band can pull a mark far out, and the centre too.", "The shares of the highest filled and the lowest empty state are means over any states that are degenerate with them. Those within 0.3 eV can differ, since a flatter band nearby can outweigh that state.", "The rest of the states lies in shells that aren't named, such as most elements' outer s, or in no orbital, as between the atoms. Most metals' empty p shells aren't projected on, so their neighbours' counts and shares take in part of that weight.", "The empty d shell of Cs isn't projected on, so the other atoms' shares take in part of that weight.", "These states are calculated without spin–orbit coupling, which would split Cs 5p, Se 4p and Te 5p.", "The remaining notes are on the crystal's structure and ground state.", "Without spin–orbit coupling, a narrow gap in r²SCAN+rVV10 of a compound of Sb, Te, Hg or Tl can be too wide as well as too narrow.", "With spin–orbit coupling a gap in r²SCAN+rVV10 is usually too narrow, so it needn't be nearer the real one than the gap without."], "structure": {"cell": {"a": 9.329, "c": 6.659}, "sites": [["Cs", "3f", 0.3763, 0, 0], ["K", "3g", 0.6703, 0, 0.5], ["Te", "2e", 0, 0, 0.2106], ["Se", "4h", "1/3", "2/3", 0.3199]], "relaxed_in": "r²SCAN+rVV10", "starting_structure": "a calculated one from the Open Quantum Materials Database"}, "values": {"filled_shells": {"Cs 5p": {"electrons_per_atom": 6.0, "centre_eV": -8.37, "lower_mark_eV": -8.5, "upper_mark_eV": -8.2}, "K 3p": {"electrons_per_atom": 6.0, "centre_eV": -13.76, "lower_mark_eV": -14.0, "upper_mark_eV": -13.5}, "Te 5s": {"electrons_per_atom": 1.8, "centre_eV": -10.09, "lower_mark_eV": -11.3, "upper_mark_eV": -8.5}, "Te 5p": {"electrons_per_atom": 4.8, "centre_eV": -1.38, "lower_mark_eV": -3.5, "upper_mark_eV": -0.2}, "Se 4p": {"electrons_per_atom": 4.8, "centre_eV": -1.72, "lower_mark_eV": -4.1, "upper_mark_eV": -0.2}}, "shares_within_0.3_eV_of_the_valence_band_top_percent": {"Se 4p": 70, "Te 5p": 25, "the rest": 5}, "shares_within_0.3_eV_of_the_conduction_band_bottom_percent": {"Te 5p": 82, "Te 5s": 10, "the rest": 8}, "shares_of_the_highest_filled_state_percent": {"Te 5p": 74, "Se 4p": 23, "the rest": 3}, "shares_of_the_lowest_empty_state_percent": {"Te 5p": 80, "Te 5s": 10, "the rest": 10}}, "ground_state": {"method": "r²SCAN+rVV10", "program": "our DFT code", "energy_above_hull_meV_per_atom": 45, "magnetic_order": "none"}, "notes_on_the_results": {"notes": ["The highest energy at which Cs 5p holds most of the states is −8.09 eV, and the next band begins 4.30 eV above that. The highest energy at which K 3p holds most of the states is −13.69 eV, and the next band begins 0.30 eV above that."]}, "run_times": {"this_property": ["Our DFT code, r²SCAN+rVV10 single point with density of states (12 atoms, 80 k-points, 441-point k-mesh for the density of states): 51 s on 16 vCPUs (Intel Xeon)."]}}